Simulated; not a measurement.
{"formula": "La3OsO7", "space_group": "Cmcm", "property": "band gap", "method": {"name": "HSE06, without phonons or spin–orbit coupling", "program": "dft", "known_error": "In our one test on a magnet of a 4d or 5d metal HSE06's gap was about 2 eV wider than the measured one, and in 44 magnetic insulators of 3d metals it missed by 0.7 eV on average."}, "notes": ["Whether the gap is direct is judged in the zone of the magnetic cell, which is twice as large as the crystal's primitive cell and folds its bands.", "Spin–orbit coupling, which is left out, may change this gap.", "The remaining notes are on the crystal's structure and ground state.", "The magnetic orders were compared without spin–orbit coupling, which is strong on Os, and can change which is lowest.", "r²SCAN can choose the wrong magnetic order, or give one to a crystal that really has none."], "caution": "The crystal's structure or ground state is in some doubt; see the notes after the results.", "values": {"band_gap_eV": 2.42, "gap_type": "indirect", "least_direct_gap_eV": 2.46, "band_gap_with_spin_orbit_eV": null}, "structure": {"cell": {"a": 11.211, "b": 7.509, "c": 7.636}, "sites": [["La", "4a", 0, 0, 0], ["La", "8g", 0.2235, 0.3105, 0.25], ["Os", "4b", 0, 0.5, 0], ["O", "4c", 0, 0.4299, 0.25], ["O", "8g", 0.1303, 0.0306, 0.25], ["O", "16h", 0.1235, 0.3168, 0.538]], "relaxed_in": "r²SCAN", "starting_structure": "a calculated one from the Materials Project"}, "ground_state": {"method": "r²SCAN", "program": "dft", "energy_above_hull_meV_per_atom": 0, "band_gap_eV": 1.24, "band_gap_with_spin_orbit_eV": 0.89, "magnetic_order": "antiferromagnetic"}, "notes_on_the_results": {"notes": ["HSE06 with spin–orbit coupling isn't set up here for magnets. The change that the coupling makes in r²SCAN would leave a gap of 2.08 eV, but what it does to this partly filled shell there needn't hold in HSE06.", "The remaining notes are on the crystal's structure and ground state.", "The ground state's band edges weren't searched for again with spin–orbit coupling, so its gap with that may be too wide."]}, "run_times": {"this_property": ["HSE06 single point with band energies (44 atoms, 12 k-points, bands at 9 k-points, spin-polarised): 1.9 min on 32 vCPUs (AMD EPYC)."]}}